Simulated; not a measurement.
{"formula": "Sc4NbCo5", "space_group": "P4/mmm", "property": "plasma frequency and Fermi velocity", "method": {"name": "r²SCAN", "program": "The DFT code and BoltzTraP2 26.3.1", "known_error": "In our tests on 28 metals, its plasma frequencies missed the measured ones by 13% in the median and were mostly too high, most of all in the magnets Fe and FeSn, at 1.7 and 2.6 times the measured."}, "notes": ["BoltzTraP2 interpolated the bands from 3255 irreducible k-points. The sums over the Fermi surface are at 300 K, without spin–orbit coupling. The plasma frequency is Drude's, unscreened. All electrons are taken to have one mean free path λ, which isn't calculated. Correlations that make electrons heavier are left out.", "These are the figures of the magnetic order that is given, and can change much with that order.", "The remaining notes are on the crystal's structure and ground state.", "r²SCAN puts the magnetic metals Cr, Fe and Co too low in energy beside many of their compounds, so one that has been made can seem unstable, most of all where that element is among its competing phases.", "r²SCAN can give a metal moments that are too large, or that the real one lacks, and can choose the wrong order."], "caution": "The crystal's structure or ground state is in some doubt; see the notes after the results.", "values": {"plasma_frequency_eV": 2.69, "rms_fermi_velocity_1e5_m_per_s": 3.12, "resistivity_times_mean_free_path_1e-16_ohm_m2": 24.0, "lowest_plasma_frequency_eV": 1.36, "highest_plasma_frequency_eV": 3.15, "resistivity_times_mean_free_path_along_best_axis_1e-16_ohm_m2": 17.6, "resistivity_times_mean_free_path_along_worst_axis_1e-16_ohm_m2": 86.2}, "structure": {"cell": {"a": 3.125, "c": 15.791}, "sites": [["Sc", "2g", 0, 0, 0.202], ["Sc", "2g", 0, 0, 0.4003], ["Nb", "1a", 0, 0, 0], ["Co", "1d", 0.5, 0.5, 0.5], ["Co", "2h", 0.5, 0.5, 0.0888], ["Co", "2h", 0.5, 0.5, 0.2982]], "relaxed_in": "r²SCAN", "starting_structure": "a calculated one from the Alexandria database"}, "ground_state": {"method": "r²SCAN", "program": "dft", "energy_above_hull_meV_per_atom": 17, "magnetic_order": "antiferromagnetic", "kind_of_order_is_decided_in_this_method": false}, "notes_on_the_results": {"notes": ["The plasma frequency is 3.15 eV in the ab plane and 1.36 along c, with a root mean square of 2.69. On their own k-mesh, these sums have 0.44 states per eV and atom at the Fermi level.", "The resistivity times λ is 17.6 × 10⁻¹⁶ Ω m² in the ab plane and 86.2 along c, with a harmonic mean of 24.0.", "The remaining notes are on the crystal's structure and ground state.", "The magnetic order is undecided, since the lowest states are too close to rank with confidence."]}, "run_times": {"this_property": ["r²SCAN single point with band energies, 22 runs (20 atoms, 288 k-points, spin-polarised): from 44 s (bands at 42 k-points) to 2.3 min (bands at 320 k-points) on 16 vCPUs (AMD EPYC), summing to 36 min.", "BoltzTraP2, band interpolation and Boltzmann transport, 4 runs (20 atoms, 22 bands): from 5 s (42 irreducible k-points) to 21 s (1,221 irreducible k-points) on 4 vCPUs (Intel Xeon), summing to 39 s.", "BoltzTraP2, band interpolation and Boltzmann transport (20 atoms, 22 bands, 3,255 irreducible k-points): 69 s on 32 vCPUs (AMD EPYC).", "Together these used 10 vCPU-hours."]}}